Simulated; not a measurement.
{"formula": "C12H12N4S2", "space_group": "P2_1/c", "property": "effective masses", "method": {"name": "r²SCAN+rVV10 without spin–orbit coupling or phonons, as the bare bands' conductivity masses, averaged over each edge's carriers at 300 K", "program": "The DFT code and BoltzTraP2 26.3.1"}, "notes": ["A carrier's mass is the harmonic mean over directions.", "The distance to the next band is the least at one k-point, among the states within 0.1 eV of the edge.", "Coordinates of k are in the reciprocal axes of the conventional cell.", "The remaining notes are on the crystal's structure and ground state.", "In a crystal of molecules, the gap in r²SCAN+rVV10 was typically 35 to 45% narrower than by G₀W₀ in our tests."], "caution": "Some of these results are doubtful; see the notes after them.", "values": {"electron_mass_mₑ": 2.6, "electron_masses_by_direction_mₑ": {"at 6° from a": 1.9, "along b": 2.1, "at 6° from the normal to the ab plane": 6.8}, "electron_density_of_states_mass_mₑ": 2.8, "effective_density_of_conduction_states_at_300_K_per_cm3": 1.2e+20, "conduction_bottom_at": "Γ", "distance_to_the_next_conduction_band_eV": 0.0, "hole_mass_mₑ": 3.3, "hole_masses_by_direction_mₑ": {"at 20° from the normal to the bc plane": 2.4, "along b": 2.5, "at 7° from [10−1]": 11}, "hole_density_of_states_mass_mₑ": 4.6, "effective_density_of_valence_states_at_300_K_per_cm3": 2.5e+20, "valence_top_at": "near k = (0.37, 0, 0.22)", "distance_to_the_next_valence_band_eV": 0.0}, "structure": {"cell": {"a": 7.503, "b": 9.551, "c": 9.649, "beta": 117.94}, "sites": [["C", "4e", 0.0554, 0.0147, 0.4644], ["C", "4e", 0.2458, 0.5595, 0.9998], ["C", "4e", 0.2472, 0.5348, 0.7135], ["C", "4e", 0.2591, 0.0087, -0.0126], ["C", "4e", 0.2813, 0.151, 0.0208], ["C", "4e", 0.285, 0.1906, 0.1602], ["H", "4e", 0.0096, 0.0976, 0.3772], ["H", "4e", 0.2549, 0.5321, 0.3807], ["H", "4e", 0.2855, 0.6365, 0.0932], ["H", "4e", 0.2937, 0.2274, 0.9429], ["H", "4e", 0.3025, 0.2003, 0.6963], ["H", "4e", 0.3709, 0.0132, 0.5302], ["N", "4e", 0.2426, 0.5857, 0.5824], ["N", "4e", 0.2672, 0.0991, 0.2574], ["S", "4e", 0.2281, 0.6637, 0.8354]], "relaxed_in": "r²SCAN+rVV10", "starting_structure": "a measured one from the Crystallography Open Database"}, "ground_state": {"method": "r²SCAN+rVV10", "program": "dft", "energy_above_hull_meV_per_atom": 248, "magnetic_order": "none"}, "notes_on_the_results": {"notes": ["The remaining notes are on the crystal's structure and ground state.", "Its volume ends 7% smaller than in the measured structure from which it began. The calculation leaves out thermal and zero-point expansion.", "Another structure of this formula, a measured one (COD 4510572) in space group P2_1/c too, made of separate C₆H₆N₂S molecules, lies 61 meV per atom below the crystal."], "on_the_method": {"known_error": "We have no test on crystals of molecules or on bands as narrow as its holes', whose masses depend strongly on the functional, and whose real carriers often hop as small polarons."}}, "run_times": {"this_property": ["r²SCAN+rVV10 single point with band energies, 7 runs (60 atoms, 20 k-points): from 9 s (bands at 1 k-point) to 68 s (bands at 320 k-points) on 16 vCPUs (Intel Xeon), summing to 5.0 min.", "BoltzTraP2, band interpolation and Boltzmann transport (60 atoms, 8 bands, 518 irreducible k-points): 11 s on 4 vCPUs (AMD EPYC).", "Together these used 81 vCPU-minutes."]}}